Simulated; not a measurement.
{"formula": "Ca2Cu2In", "space_group": "Cmmm", "property": "Bader charges", "method": {"name": "r²SCAN, with Bader's analysis of the density", "program": "our DFT code", "known_error": "In our tests on over 100 crystals, our DFT code's and VASP's mean charges of an element differed by 0.01 e in the median, and by about 0.3 e at most, in perchlorates, where our DFT code's match a calculation with all the electrons."}, "notes": ["A Bader charge is not an oxidation state: in a salt it's usually smaller, and in an alloy it also counts how the atoms share the space.", "Our own script averages the atoms' charges, and gives any maximum of the density on a bond between two like atoms of a non-metal or metalloid to those atoms.", "Electrons between the atoms, as in an electride, count as an atom's unless the density has a maximum there."], "caution": "The crystal's structure or ground state is in some doubt; see the notes after the results.", "values": {"mean_charges_e": {"Ca": 1.34, "Cu": -0.83, "In": -1.01}, "mean_basin_volumes_Å3": {"Ca": 14.6, "Cu": 22.8, "In": 37.8}}, "structure": {"cell": {"a": 4.052, "b": 14.249, "c": 3.902}, "sites": [["Ca", "4i", 0, 0.1318, 0], ["Cu", "4j", 0, 0.2989, 0.5], ["In", "2c", 0.5, 0, 0.5]], "relaxed_in": "r²SCAN", "starting_structure": "a calculated one from the Alexandria database"}, "ground_state": {"method": "r²SCAN", "program": "our DFT code", "energy_above_hull_meV_per_atom": 45, "magnetic_order": "none"}, "notes_on_the_results": {"notes": ["The remaining notes are on the crystal's structure and ground state.", "Another structure of this formula, one built by analogy with a form of Ca₂Cu₂Ga, in space group Immm, lies 22 meV per atom below the crystal."]}, "run_times": {"this_property": ["Our DFT code, r²SCAN single point with Bader charges (5 atoms, 792 k-points): 11 s on 4 vCPUs (AMD EPYC)."]}}